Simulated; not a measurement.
{"material": "A free film of rutile (P4₂/mnm) TiO2 with (110) faces, 6 layers of cations thick, in a 2×1 cell, at its crystal's own lattice, bare", "series": ["A free film of rutile (P4₂/mnm) TiO2 with (110) faces, 6 layers of cations thick, at its crystal's own lattice, bare. What changes is the cell, in which a larger one allows more reconstructions.", "A free film of a compound in the phase rutile (P4₂/mnm) with (110) faces, 6 layers of cations thick, in a 2×1 cell, at its crystal's own lattice, bare. What changes is the compound."], "method": "Plane-wave PAW DFT in VASP 6.6.1, with static nuclei and a 600 eV cutoff, on a neutral periodic film of Ti24O48 with 14 Å of vacuum and a dipole correction. It was cut from the crystal's r²SCAN+rVV10 structure (indexed on a cell of 4.584, 4.584 and 2.951 Å at 90.0°, 90.0° and 90.0°), with a face of 5.901 × 6.483 Å at 90.0°. Energies are on a 2×1 k-mesh that is shifted off Γ. Levels are on a 2×2 one with Γ, which can miss a band's edge, and so are HSE06's energies, as differences from r²SCAN+rVV10's. One-shot HSE06 is HSE06's energy and levels on r²SCAN+rVV10's orbitals, without self-consistency. There is no vibrational energy, substrate or electrode. The learned potential PET-MAD, with an electrostatic term of ours, relaxed 194 arrangements of a face on 1 cut between the layers of cations, with the inside held, and then 14 whole films. With its steps, r²SCAN+rVV10 relaxed 1 structure. No larger cell was searched, and no other phase unless the film fell into it. Every atom was free, with no symmetry. The other functionals' values are single points on that structure and on its crystal's. By our own marks, a film keeps its phase if at most a twentieth of its middle layers' bonds break, as few are new, and as vectors they lie within 0.35 Å of the crystal's on average. A bond that moves by over 1.2 Å counts as broken.", "known_errors": ["r²SCAN+rVV10's bare surface energies, as means over Wulff shapes, against 17 measured on oxides, nearly all by calorimetry on powders: 28% off on average (our mark is 25%), and 7 are too large in size; the changes between them are 79% off (mark 50%), and 37 of 49 go the right way. This missed our marks. The measurements disagree too: monoclinic ZrO2 has 3.45 J/m² by its heat of solution (Radha et al., 2009), and 1.93 by that of adsorbing water (Drazin and Castro, 2015).", "r²SCAN+rVV10's shifts of the outer atoms, against 18 from diffraction on TiO2, Al2O3, MgO and ZnO: 64% off on average (our mark is 40%), and 12 are too large in size; 16 of 18 have the right sign. This missed our marks.", "The crystals' ionisation energies in HSE06, one-shot or self-consistent, against 9 from photoemission on oxides and GaN: 7% off on average (our mark is 10%), and 3 are too large in size; the changes between them are 71% off (mark 50%), and 24 of 27 go the right way. This missed our marks.", "A search with twice the effort, from another seed, found a lower form, by over 0.02 J/m², in 0 of 40 bare films that keep their phase. The largest gain was 0.00 J/m², or 0% of their mean surface energy.", "The records give the forms so found, but a film with no such start may have missed as much.", "In PBEsol, Quantum ESPRESSO's energies for each area differ from VASP's by 1.1% on average, in 82 of our bare films.", "On average over the 83 of our bare TiO2 films that had both, one-shot HSE06 differs from self-consistent HSE06 by 1.2% in the energy for each area, -0.04 eV (-0.4%) in the ionisation energy and +0.40 eV (+10.1%) in the gap.", "All these functionals put the anatase, brookite and α-PbO₂-type crystals under rutile, but calorimetry has the first two 27 and 7 meV per cation over it (Ranade et al., 2002), so comparisons of TiO2's phases are biased against rutile."], "thickness_at_the_crystal's_density_nm": 1.94, "r²SCAN+rVV10_phase": "Of the 60 bonds that its middle has as cut, it has broken 0, and it has made 0 new. As vectors they lie 0.14 Å from the crystal's. The coordination there is 5.7. So it keeps its phase.", "energies": {"about": "The film's energy over that of its crystal, for the area of its two faces, so it's their mean.", "surface_energy_J_per_m2": {"r²SCAN+rVV10": 0.87, "r²SCAN": 0.629, "PBEsol": 0.553, "LDA": 0.806, "one-shot HSE06": 0.495, "spread_as_percent_of_the_main_value": 43}, "the_compound's_usual_phase": "rutile (P4₂/mnm)", "the_film's_energy_over_that_phase's_crystal_meV_per_cation": {"r²SCAN+rVV10": 173.1, "r²SCAN": 125.1, "PBEsol": 110.0, "LDA": 160.4, "one-shot HSE06": 98.4}}, "r²SCAN+rVV10_stress": {"about": "The film's stress beyond its crystal's, as the mean of its two faces. It's positive where a face would shrink, and x is along the cell's first axis.", "surface_stress_N_per_m": {"xx": 1.55, "yy": 2.4, "xy": 0.01}}, "levels_eV": {"the_top's_vacuum_over_the_bottom's": {"r²SCAN+rVV10": 0.0, "r²SCAN": 0.0, "PBEsol": 0.0, "LDA": 0.0}, "about_the_edges": "Against the vacuum beside each face. The film's own edges are its last filled and first empty levels, wherever in the film they lie. The crystal's edges are those of the bulk, placed by the mean potential at the middle layers' cations, so they leave out surface states and confinement.", "the_film's_own_edges": {"r²SCAN+rVV10": {"top": {"ionisation_energy": 7.62, "electron_affinity": 5.26}, "bottom": {"ionisation_energy": 7.62, "electron_affinity": 5.27}, "gap": 2.36}, "one-shot HSE06": {"top": {"ionisation_energy": 8.31, "electron_affinity": 4.35}, "bottom": {"ionisation_energy": 8.31, "electron_affinity": 4.35}, "gap": 3.96}}, "the_crystal's_edges": {"r²SCAN+rVV10": {"top": {"ionisation_energy": 7.46, "electron_affinity": 5.26}, "bottom": {"ionisation_energy": 7.46, "electron_affinity": 5.26}, "gap": 2.2}, "one-shot HSE06": {"top": {"ionisation_energy": 8.13, "electron_affinity": 4.33}, "bottom": {"ionisation_energy": 8.14, "electron_affinity": 4.33}, "gap": 3.81}}}, "r²SCAN+rVV10_structure": {"about": "Coordinations are Hoppe's effective ones, with their weighted bond lengths. An anion's charge is Bader's, with its hydrogens'. A face's anions are those down to 1.2 Å under its outer layer of cations.", "space_group_within_0.05_A": "Pmma", "its_cut_leaves_two_like_faces": true, "the_crystal": {"coordination": 6.0, "bond_A": 1.954, "bader_charge_e": 2.37, "anions": ["8 O on 3 cations at 1.95 Å, -1.19 e"]}, "layers_of_cations_from_the_top": {"coordination": [5.0, 5.6, 5.7, 5.7, 5.6, 5.0], "bond_A": [1.916, 1.941, 1.947, 1.947, 1.941, 1.916], "bader_charge_e": [2.31, 2.35, 2.35, 2.35, 2.35, 2.31]}, "spacings_between_them_A": [3.251, 3.322, 3.233, 3.322, 3.251], "their_changes_from_the_crystal's_percent": [0.3, 2.5, -0.3, 2.5, 0.3], "each_face's_anions_and_any_foreign_ones_inside": {"top": ["2 O on 2 cations at 1.82 Å, -1.03 e", "4 O on 3 cations at 1.97 Å, -1.21 e"], "bottom": ["2 O on 2 cations at 1.82 Å, -1.03 e", "4 O on 3 cations at 1.97 Å, -1.21 e"]}, "cell_A": [[5.901, 0.0, 0.0], [0.0, 6.483, 0.0], [0.0, 0.0, 33.0]], "fractional_positions": {"O": "0.4994 0.0000 0.7873; 0.9994 0.0000 0.7873; 0.2494 0.3115 0.7515; 0.7494 0.3115 0.7515; 0.2494 0.6885 0.7515; 0.7494 0.6885 0.7515; 0.9995 0.0001 0.7101; 0.4995 0.0001 0.7101; 0.9994 0.5000 0.6869; 0.4994 0.5000 0.6869; 0.2495 0.8021 0.6494; 0.7495 0.8021 0.6494; 0.2494 0.1980 0.6493; 0.7494 0.1980 0.6493; 0.9995 0.5001 0.6095; 0.4995 0.5001 0.6095; 0.9996 0.0000 0.5888; 0.4996 0.0000 0.5888; 0.2496 0.3048 0.5494; 0.7496 0.3048 0.5494; 0.2495 0.6951 0.5494; 0.7495 0.6951 0.5494; 0.4996 0.0000 0.5116; 0.9996 0.0000 0.5116; 0.9997 0.4997 0.4884; 0.4997 0.4997 0.4884; 0.2498 0.8045 0.4506; 0.7498 0.8045 0.4506; 0.7497 0.1949 0.4506; 0.2497 0.1948 0.4506; 0.9998 0.4997 0.4112; 0.4998 0.4997 0.4112; 0.9999 0.9995 0.3905; 0.4999 0.9995 0.3905; 0.2500 0.3015 0.3507; 0.7500 0.3015 0.3507; 0.2499 0.6974 0.3506; 0.7499 0.6974 0.3506; 0.9999 0.9994 0.3131; 0.4999 0.9994 0.3131; 0.0000 0.4992 0.2899; 0.5000 0.4992 0.2899; 0.2500 0.8106 0.2485; 0.7500 0.8106 0.2485; 0.2500 0.1875 0.2485; 0.7500 0.1875 0.2485; 0.9999 0.4990 0.2127; 0.4999 0.4990 0.2127", "Ti": "0.2493 0.0000 0.7552; 0.7493 0.0000 0.7552; 0.9994 0.5000 0.7411; 0.4994 0.5000 0.7411; 0.9993 0.0001 0.6551; 0.4993 0.0002 0.6551; 0.2494 0.5002 0.6442; 0.7494 0.5002 0.6442; 0.2495 0.0002 0.5534; 0.7495 0.0002 0.5534; 0.9997 0.5001 0.5446; 0.4997 0.5000 0.5446; 0.4998 0.9995 0.4554; 0.9998 0.9998 0.4554; 0.2499 0.4997 0.4466; 0.7499 0.4997 0.4466; 0.7499 0.0000 0.3558; 0.2499 0.0000 0.3557; 0.9999 0.4998 0.3449; 0.4999 0.4998 0.3449; 0.9999 0.9991 0.2589; 0.4999 0.9991 0.2589; 0.2499 0.4990 0.2448; 0.7499 0.4990 0.2448"}}, "run_times": ["a crystal's r²SCAN+rVV10 relaxation in VASP, with steps from PET-MAD, 2 runs (6 atoms): 218 to 370 s each on 8 vCPUs (AMD EPYC, Intel Xeon).", "a search of the faces with the learned potential PET-MAD, 4 runs (36 to 72 atoms): 146 to 462 s each on 16 vCPUs (AMD EPYC).", "a film's r²SCAN+rVV10 relaxation in VASP, with steps from PET-MAD, 2 runs (36 to 72 atoms): 1,017 to 1,292 s each on 16 vCPUs (AMD EPYC).", "a film's single points in VASP, in r²SCAN+rVV10, r²SCAN, PBEsol and the LDA, with Bader's charges by critic2 (72 atoms): 2,299 s on 16 vCPUs (AMD EPYC).", "a film's one-shot HSE06 single point in VASP, after one in r²SCAN+rVV10 (72 atoms): 1,696 s on 16 vCPUs (Intel Xeon).", "a crystal's single points in VASP, in r²SCAN+rVV10, r²SCAN, PBEsol and the LDA, with Bader's charges by critic2, 2 runs (6 to 12 atoms): 165 to 170 s each on 8 vCPUs (AMD EPYC).", "a crystal's one-shot HSE06 single point in VASP, after one in r²SCAN+rVV10, 2 runs (6 to 12 atoms): 175 to 351 s each on 8 vCPUs (AMD EPYC).", "a crystal's r²SCAN+rVV10 relaxation in VASP, with steps from PET-MAD, 2 runs (12 to 24 atoms): 394 to 976 s each on 16 vCPUs (AMD EPYC, Intel Xeon)."]}